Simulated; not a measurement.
{"material": "HfO2 with Mo on 6.25% of the cation sites and compensating vacancies on 3.12% of the cation sites, stress-free", "series": ["Fluorite oxides with 2 Mo on cation sites and 1 cation vacancy, in a cell of 32 formula units, stress-free: the host changes", "HfO2 with 2n Mo on cation sites and n cation vacancies, in a cell of 32 formula units, stress-free: the number n changes"], "method": "Plane-wave PAW DFT in our DFT code, with static nuclei, in a neutral periodic cell of 32 formula units, Hf29Mo2O64. Structures were searched with the learned potential PET-MAD, which also proposed the steps, and relaxed on r²SCAN+rVV10's forces at the k-point (¼, ¼, ¼). Values in r²SCAN, PBEsol and LDA are each relaxed again in that functional, on its own lattice, and HSE06's are single points on the r²SCAN+rVV10 structures. Energies, gaps and charges are taken on four k-points that include Γ, after a search for lower electronic states, which also tries spin in the main method, and in the others if the gap is narrow. A gap is between the last filled and the first empty level there, a defect's included. The smooth cutoff is centred at 570 eV, or 510 eV in HSE06. The cell's edges are free and its angles held, but for the monoclinic phase's own. The polar phase's long axis is a, its polar and spacer layers alternate along b, and its polar axis is c. Space groups are those of the pure oxides. Each phase was tested for a plateau by relaxing its atoms further, towards 0.001 eV/Å, and then its cell if they moved, and any fall of over 0.5 meV per formula unit was kept. The cations are in one fixed quasi-random arrangement. Coordinations are Hoppe's effective ones, with their weighted bond lengths. PET-MAD tried each compensating vacancy or guest anion on each site in turn, separately in each stress-free phase. The search for the tetragonal phase leans against forms in which Hf and Zr lose their eighth bond, and of two searches for a sevenfold phase, one that keeps it whole is preferred to one that half collapses. Two cells' levels are lined up by the mean electrostatic potential at their O atoms. There is no vibrational, surface or interface energy.", "known_errors": ["The checks against measurements give mean differences, for r²SCAN+rVV10 unless another method is named. Our marks were set beforehand. A value's is in brackets, and changes between compositions or stresses have to be within 50% of their size, with 80% going the right way.", "The polar phase's lattice constants, against measured ones of HfO2 with Ce, Y or Zr and of ZrO2: 0.6% off on 16 values (mark 1%). This met our marks.", "The HSE06 gap, against a film of Hf0.5Zr0.5O2: 6% too high on 1 value (mark 10%). This met our marks.", "The tetragonal phase's energy over the monoclinic's at 0 K, against the heats of that change in hot HfO2 and ZrO2: 28% too high on 2 values (mark 30%); the change is 98% off. This missed our marks.", "Whether the dopants with which one lab found a high remanent polarisation (Y, La, Sr, Ba, Nd, Sm and Er) favour polar over monoclinic HfO2, at 6.25%, more than those with a low one (Al, Ga, In, Mg, Co and Ni): 42 of 42 pairs go the right way. This met our marks. The order within either group wasn't tested.", "Which way HfO2's phases move with more Y, Sr, Ba, Mg or Ce, against experiment: 5 of 6 go the right way. This met our marks. The wrong one is Mg's.", "Other dopants weren't checked, nor the effects of vacancies or strain.", "VASP's r²SCAN+rVV10 differs by 6% on 23 energies (of 36 meV per formula unit on average).", "In undoped crystals, on 33 energies (of 47 meV per formula unit on average), the differences from the RPA are 6% for r²SCAN+rVV10, 33% for r²SCAN, 13% for PBEsol, 35% for LDA and 50% for HSE06.", "A doped cell's stress-free phases are searched twice, the second time harder. So a lower form may remain.", "Another quasi-random arrangement of the dopants changed 84 energies between phases by 24% on average, and 28 meV per formula unit at most."], "doubts": ["Some of these results are doubtful; see the notes after them."], "energy_over_the_polar_phase_meV_per_formula_unit": {"monoclinic (P2₁/c)": {"r²SCAN+rVV10": -47.4, "r²SCAN": -62.6, "PBEsol": -62.5, "LDA": -51.8, "HSE06": -71.1, "methods_agree_on_the_sign": "yes"}, "antipolar orthorhombic (Pbca)": {"r²SCAN+rVV10": -12.6, "r²SCAN": -7.4, "PBEsol": -10.0, "LDA": -13.0, "HSE06": -3.5, "methods_agree_on_the_sign": "yes"}, "tetragonal (P4₂/nmc)": {"r²SCAN+rVV10": 28.7, "r²SCAN": 24.5, "PBEsol": 25.9, "LDA": 28.6, "HSE06": 12.8, "methods_agree_on_the_sign": "yes"}, "non-polar orthorhombic (Pbcn)": {"r²SCAN+rVV10": 46.7, "r²SCAN": 6.6, "PBEsol": 43.4, "HSE06": -10.7, "methods_agree_on_the_sign": "no among these, but there is no value in LDA"}}, "lowest_of_these": {"r²SCAN+rVV10": "monoclinic", "r²SCAN": "monoclinic", "PBEsol": "monoclinic", "LDA": "monoclinic", "HSE06": "monoclinic"}, "r²SCAN+rVV10_over_the_polar_phase_in_two_other_quasi_random_arrangements_searched_once_meV_per_formula_unit": [{"monoclinic": -46.9, "antipolar": -9.5, "tetragonal": 38.4, "Pbcn": 45.3}, {"monoclinic": -42.1, "antipolar": -18.9, "tetragonal": 22.5, "Pbcn": 29.7}], "changes": {"from": "HfO2, stress-free", "the monoclinic (P2₁/c) phase's energy over the polar phase's, in meV per formula unit": {"r²SCAN+rVV10": -3.2, "r²SCAN": -0.9, "PBEsol": -1.7, "LDA": -2.2, "HSE06": -1.8, "methods_agree_on_the_sign": "too close to tell"}, "the antipolar orthorhombic (Pbca) phase's energy over the polar phase's, in meV per formula unit": {"r²SCAN+rVV10": 7.2, "r²SCAN": 8.6, "PBEsol": 6.7, "LDA": 5.6, "HSE06": 9.9, "methods_agree_on_the_sign": "yes"}, "the tetragonal (P4₂/nmc) phase's energy over the polar phase's, in meV per formula unit": {"r²SCAN+rVV10": -52.6, "r²SCAN": -58.2, "PBEsol": -49.4, "LDA": -39.7, "HSE06": -64.4, "methods_agree_on_the_sign": "yes"}, "the non-polar orthorhombic (Pbcn) phase's energy over the polar phase's, in meV per formula unit": {"r²SCAN+rVV10": -19.2, "r²SCAN": -13.8, "PBEsol": -19.2, "HSE06": -6.6, "methods_agree_on_the_sign": "yes among these, but there is no value in LDA"}, "the polar phase's gap, in eV": {"r²SCAN+rVV10": -2.94, "r²SCAN": -2.94, "PBEsol": -2.6, "LDA": -2.6, "HSE06": -3.1, "methods_agree_on_the_sign": "yes"}, "the polar phase's last filled and first empty levels, in eV": {"HSE06": [0.35, -2.75]}}, "phases": {"polar orthorhombic (Pca2₁)": {"search": "PET-MAD relaxed 91 starts, of which 90 kept this phase, and r²SCAN+rVV10 refined 11.", "r²SCAN+rVV10": {"a_b_c_A": [5.237, 4.997, 5.033], "volume_per_cation_site_A3": 32.93, "by_element": {"Mo": {"coordination": 5.5, "bond_A": 1.922, "bader_charge_e": 2.85}, "Hf": {"coordination": 6.7, "bond_A": 2.126, "bader_charge_e": 2.73}, "O": {"coordination": 3.2, "bond_A": 2.104, "bader_charge_e": -1.32}}, "mean_anion_shifts_from_fluorite_A": {"tetragonal_along_a": 0.363, "polar_along_c": 0.294, "antipolar_along_c": 0.303}, "rms_shift_from_the_pure_phase_A": 0.13}, "r²SCAN": {"a_b_c_A": [5.26, 5.012, 5.051]}, "PBEsol": {"a_b_c_A": [5.233, 4.998, 5.032]}, "LDA": {"a_b_c_A": [5.183, 4.957, 4.985]}, "gap_eV": {"r²SCAN+rVV10": 2.04, "r²SCAN": 2.04, "PBEsol": 1.78, "LDA": 1.77, "HSE06": 3.04}, "lowest_sites_found": [{"what": "cation vacancy", "bonded_sites": ["O", "O", "O", "O", "O", "O", "O"], "nearest_dopant_A": 3.5}]}, "monoclinic (P2₁/c)": {"search": "PET-MAD relaxed 91 starts, of which 91 kept this phase, and r²SCAN+rVV10 refined 8.", "r²SCAN+rVV10": {"a_b_c_A": [5.232, 5.081, 5.177], "angles_deg": [90.0, 90.0, 99.3], "volume_per_cation_site_A3": 33.94, "by_element": {"Mo": {"coordination": 4.9, "bond_A": 1.898, "bader_charge_e": 2.83}, "Hf": {"coordination": 6.7, "bond_A": 2.123, "bader_charge_e": 2.72}, "O": {"coordination": 3.3, "bond_A": 2.105, "bader_charge_e": -1.32}}}, "r²SCAN": {"a_b_c_A": [5.27, 5.107, 5.175], "angles_deg": [90.0, 90.0, 99.6]}, "PBEsol": {"a_b_c_A": [5.244, 5.09, 5.169], "angles_deg": [90.0, 90.0, 99.7]}, "LDA": {"a_b_c_A": [5.186, 5.04, 5.134], "angles_deg": [90.0, 90.0, 99.6]}, "gap_eV": {"r²SCAN+rVV10": 2.03, "r²SCAN": 2.04, "PBEsol": 1.77, "LDA": 1.75, "HSE06": 3.01}, "last_filled_and_first_empty_levels'_shifts_from_the_polar_phase_eV": {"HSE06": [-0.02, -0.06]}, "lowest_sites_found": [{"what": "cation vacancy", "bonded_sites": ["O", "O", "O", "O", "O", "O", "O"], "nearest_dopant_A": 3.3}]}, "antipolar orthorhombic (Pbca)": {"search": "PET-MAD relaxed 91 starts, of which 91 kept this phase, and r²SCAN+rVV10 refined 4.", "r²SCAN+rVV10": {"a_b_c_A": [5.208, 4.972, 5.038], "volume_per_cation_site_A3": 32.62, "by_element": {"Mo": {"coordination": 5.8, "bond_A": 1.953, "bader_charge_e": 2.83}, "Hf": {"coordination": 6.8, "bond_A": 2.128, "bader_charge_e": 2.73}, "O": {"coordination": 3.3, "bond_A": 2.109, "bader_charge_e": -1.32}}}, "r²SCAN": {"a_b_c_A": [5.218, 4.989, 5.056]}, "PBEsol": {"a_b_c_A": [5.206, 4.973, 5.038]}, "LDA": {"a_b_c_A": [5.166, 4.93, 4.99]}, "gap_eV": {"r²SCAN+rVV10": 2.19, "r²SCAN": 2.2, "PBEsol": 1.95, "LDA": 1.95, "HSE06": 3.18}, "last_filled_and_first_empty_levels'_shifts_from_the_polar_phase_eV": {"HSE06": [-0.17, -0.04]}, "lowest_sites_found": [{"what": "cation vacancy", "bonded_sites": ["O", "O", "O", "O", "O", "O", "O"], "nearest_dopant_A": 3.4}]}, "tetragonal (P4₂/nmc)": {"search": "PET-MAD relaxed 91 starts, of which 90 kept this phase, and r²SCAN+rVV10 refined 12.", "r²SCAN+rVV10": {"a_b_c_A": [5.198, 5.044, 5.067], "volume_per_cation_site_A3": 33.21, "by_element": {"Mo": {"coordination": 4.6, "bond_A": 1.842, "bader_charge_e": 2.84}, "Hf": {"coordination": 6.6, "bond_A": 2.129, "bader_charge_e": 2.74}, "O": {"coordination": 3.1, "bond_A": 2.097, "bader_charge_e": -1.33}}, "rms_shift_from_the_pure_phase_A": 0.28, "share_of_Hf_and_Zr_with_eight_bonds_of_those_that_vacancies_allow": 0.48}, "r²SCAN": {"a_b_c_A": [5.226, 5.055, 5.081]}, "PBEsol": {"a_b_c_A": [5.192, 5.044, 5.068]}, "LDA": {"a_b_c_A": [5.114, 5.002, 5.024]}, "gap_eV": {"r²SCAN+rVV10": 2.37, "r²SCAN": 2.38, "PBEsol": 2.14, "LDA": 2.01, "HSE06": 3.39}, "last_filled_and_first_empty_levels'_shifts_from_the_polar_phase_eV": {"HSE06": [-0.16, 0.19]}, "lowest_sites_found": [{"what": "cation vacancy", "bonded_sites": ["O", "O", "O", "O", "O", "O", "O", "O"], "nearest_dopant_A": 3.6}]}, "non-polar orthorhombic (Pbcn)": {"search": "PET-MAD relaxed 91 starts, of which 91 kept this phase, and r²SCAN+rVV10 refined 12.", "r²SCAN+rVV10": {"a_b_c_A": [5.589, 4.947, 5.133], "volume_per_cation_site_A3": 35.48, "by_element": {"Mo": {"coordination": 5.1, "bond_A": 1.879, "bader_charge_e": 2.89}, "Hf": {"coordination": 5.8, "bond_A": 2.083, "bader_charge_e": 2.73}, "O": {"coordination": 2.8, "bond_A": 2.061, "bader_charge_e": -1.33}}}, "r²SCAN": {"a_b_c_A": [5.722, 4.905, 5.196]}, "PBEsol": {"a_b_c_A": [5.594, 4.947, 5.132]}, "gap_eV": {"r²SCAN+rVV10": 2.6, "r²SCAN": 2.45, "PBEsol": 2.32, "HSE06": 3.62}, "last_filled_and_first_empty_levels'_shifts_from_the_polar_phase_eV": {"HSE06": [-0.33, 0.25]}, "lowest_sites_found": [{"what": "cation vacancy", "bonded_sites": ["O", "O", "O", "O", "O", "O"], "nearest_dopant_A": 3.6}]}}, "r²SCAN+rVV10_structure_of_the_polar_phase": {"cell_A": [[10.473, 0.0, 0.0], [0.0, 9.995, 0.0], [0.0, 0.0, 10.066]], "fractional_positions": {"Mo": "0.0218 0.0008 0.0084; 0.2286 0.5179 0.2467", "Hf": "0.0168 0.0027 0.5072; 0.9872 0.2415 0.2546; 0.9802 0.2434 0.7513; 0.0099 0.5181 0.0007; 0.0124 0.5143 0.4869; 0.9795 0.7430 0.7326; 0.2370 0.0124 0.2533; 0.2355 0.0076 0.7506; 0.2634 0.2452 0.9982; 0.2642 0.2415 0.5011; 0.2277 0.5091 0.7468; 0.2686 0.7417 0.9963; 0.2632 0.7375 0.4938; 0.5158 0.0110 0.0033; 0.5170 0.0053 0.5016; 0.4920 0.2421 0.2568; 0.4829 0.2419 0.7497; 0.5166 0.5094 0.9982; 0.5188 0.5048 0.5005; 0.4836 0.7415 0.2494; 0.4829 0.7385 0.7466; 0.7363 0.0009 0.2509; 0.7311 0.0077 0.7549; 0.7675 0.2433 0.0016; 0.7680 0.2371 0.5006; 0.7374 0.5108 0.2484; 0.7350 0.5112 0.7517; 0.7657 0.7413 0.0099; 0.7701 0.7350 0.4973", "O": "0.1400 0.1554 0.1319; 0.1191 0.1426 0.3784; 0.1336 0.1466 0.6312; 0.1063 0.1383 0.8877; 0.0676 0.4181 0.1901; 0.1845 0.4084 0.4175; 0.0656 0.4098 0.6736; 0.1781 0.4091 0.9243; 0.1507 0.6234 0.1164; 0.1310 0.6352 0.3643; 0.1282 0.6453 0.6178; 0.1144 0.6568 0.8725; 0.0649 0.9230 0.1590; 0.1835 0.9096 0.4287; 0.0674 0.9181 0.6950; 0.1849 0.9193 0.9400; 0.3855 0.1201 0.1280; 0.3682 0.1033 0.3765; 0.3821 0.1039 0.6255; 0.3617 0.1088 0.8771; 0.3097 0.3622 0.1917; 0.4340 0.3350 0.4354; 0.3151 0.3408 0.6810; 0.4309 0.3411 0.9339; 0.3810 0.6053 0.1261; 0.3633 0.5944 0.3657; 0.3800 0.6038 0.6194; 0.3655 0.6041 0.8728; 0.3112 0.8409 0.1794; 0.4331 0.8329 0.4326; 0.3115 0.8366 0.6811; 0.4317 0.8415 0.9293; 0.6396 0.1419 0.1268; 0.6178 0.1423 0.3774; 0.6311 0.1442 0.6259; 0.6124 0.1474 0.8775; 0.5649 0.4094 0.1788; 0.6813 0.4035 0.4324; 0.5653 0.4123 0.6845; 0.6842 0.4125 0.9329; 0.6255 0.6497 0.1237; 0.6135 0.6405 0.3721; 0.6321 0.6439 0.6229; 0.6151 0.6449 0.8735; 0.5569 0.9157 0.1864; 0.6854 0.9068 0.4318; 0.5612 0.9111 0.6823; 0.6807 0.9129 0.9362; 0.8987 0.1054 0.1161; 0.8719 0.0958 0.3731; 0.8817 0.1018 0.6270; 0.8625 0.1094 0.8758; 0.8168 0.3300 0.1890; 0.9363 0.3334 0.4357; 0.8128 0.3359 0.6843; 0.9324 0.3465 0.9306; 0.8650 0.5853 0.1127; 0.8614 0.5946 0.3788; 0.8794 0.5946 0.6247; 0.8710 0.6204 0.8712; 0.8080 0.8417 0.1755; 0.9429 0.8230 0.4932; 0.8044 0.8320 0.7000; 0.9398 0.8632 0.9335"}}, "notes_on_the_results": {"doubts": ["The cell that is listed as tetragonal is so only on average. It has distorted with the cell's own period, and only 48% of the Hf and Zr that could have eight bonds keep them. An undistorted tetragonal phase would lie higher.", "In LDA, the Pbcn phase relaxed to a structure nearer to the polar phase. It ended 0.13 Å rms from the pure polar phase, with 1 atom over 0.7 Å from its sites, and 6% of the way to the antipolar phase."]}, "run_times": ["one phase's search with PET-MAD, and its r²SCAN+rVV10 relaxations in our DFT code, 3 runs (95 atoms): 920 to 1,406 s each on 4 vCPUs (AMD EPYC).", "one phase's search with PET-MAD, and its r²SCAN+rVV10 relaxations in our DFT code, 17 runs (95 atoms): 475 to 1,439 s each on 8 vCPUs (AMD EPYC).", "tighter r²SCAN+rVV10 relaxations of the phases in our DFT code, 15 runs (95 atoms): 87 to 624 s each on 8 vCPUs (AMD EPYC, Intel Xeon).", "r²SCAN+rVV10 single points in our DFT code, with a search for lower electronic states and Bader charges (95 atoms): 1,206 s on 16 vCPUs (AMD EPYC).", "the phases, bands and saddle relaxed again in r²SCAN, in our DFT code, with steps from PET-MAD (95 atoms): 3,480 s on 8 vCPUs (AMD EPYC).", "tighter r²SCAN relaxations of the phases in our DFT code (95 atoms): 497 s on 8 vCPUs (Intel Xeon).", "r²SCAN single points in our DFT code, with a search for lower electronic states (95 atoms): 692 s on 16 vCPUs (AMD EPYC).", "the phases, bands and saddle relaxed again in PBEsol, in our DFT code, with steps from PET-MAD (95 atoms): 1,944 s on 8 vCPUs (AMD EPYC).", "tighter PBEsol relaxations of the phases in our DFT code (95 atoms): 792 s on 8 vCPUs (Intel Xeon).", "PBEsol single points in our DFT code, with a search for lower electronic states (95 atoms): 142 s on 16 vCPUs (AMD EPYC).", "the phases, bands and saddle relaxed again in LDA, in our DFT code, with steps from PET-MAD (95 atoms): 3,074 s on 8 vCPUs (AMD EPYC).", "tighter LDA relaxations of the phases in our DFT code (95 atoms): 514 s on 8 vCPUs (Intel Xeon).", "LDA single points in our DFT code, with a search for lower electronic states (95 atoms): 165 s on 16 vCPUs (AMD EPYC).", "HSE06 single points in our DFT code, with a search for lower electronic states (95 atoms): 79 s on one H200.", "r²SCAN+rVV10 single points in our DFT code, with a search for lower electronic states, 3 runs (95 atoms): 153 to 227 s each on 16 vCPUs (AMD EPYC).", "HSE06 single points in our DFT code, with a search for lower electronic states (95 atoms): 92 s on one H100."]}